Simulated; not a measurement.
{"formula": "Ag3SbS3", "space_group": "R3c", "property": "piezoelectric response", "method": {"name": "r²SCAN, from the Berry phases and stresses of strained cells, the Born charges and the vibrations at Γ, at 0 K", "program": "dft", "known_error": "In our tests of r²SCAN on three crystals like wurtzite, d₃₃ was 2 to 20% from the measured one, and a soft crystal's coefficients, or those whose electrons' and atoms' parts largely cancel, can be much further off."}, "notes": ["The coefficients are the independent ones of one domain, in Voigt's notation, with x along a and y in the plane of a and b. e is for a held strain, and d for a free crystal.", "The values leave out spin–orbit coupling.", "The remaining notes are on the crystal's structure and ground state.", "A real form can lie above another if it is made at high pressure or temperature. DFT can also misrank two forms, as r²SCAN puts rutile above anatase, and hcp Co above bcc.", "r²SCAN puts Cu's and Ag's filled d levels too high, so such a compound's gap is typically 0.6 to 1.1 eV too narrow, and can close."], "caution": "Some of these results are doubtful; see the notes after them.", "structure": {"cell": {"a": 10.931, "c": 9.261}, "sites": [["Ag", "18b", 0.0415, 0.4139, 0], ["Sb", "6a", 0, 0, 0.1333], ["S", "18b", 0.2135, 0.441, 0.6656]], "relaxed_in": "r²SCAN", "starting_structure": "a measured one from the Crystallography Open Database"}, "values": {"largest_longitudinal_e_C_per_m2": null, "largest_longitudinal_d_pC_per_N": null, "largest_shear_d_pC_per_N": null, "size_of_hydrostatic_d_pC_per_N": null, "largest_longitudinal_g_mV_m_per_N": null, "largest_thickness_coupling_k2_percent": null, "largest_shear_thickness_coupling_k2_percent": null, "largest_clamped_film_e31f_C_per_m2": null, "largest_harvesting_figure_GPa": null, "e_C_per_m2": null, "d_pC_per_N": null}, "ground_state": {"method": "r²SCAN", "program": "dft", "energy_above_hull_meV_per_atom": 9, "magnetic_order": "none"}, "notes_on_the_results": {"notes": ["The numbers that follow are only as calculated, and are too unsure to count as results. A small error in the forces would change the coefficients e by more than a quarter, mostly through the vibration at 15 cm⁻¹. That vibration's kinetic energy is 89% Ag.", "Piezoelectric stress coefficients, with x along a and y in the plane of a and b: e₁₅ = 0.39, e₂₂ = −0.66, e₃₁ = −0.09 and e₃₃ = −0.32 C/m². Strain coefficients, for a free crystal, as calculated but too unsure to count: d₁₅ = 193, d₂₂ = −104, d₃₁ = 6.9 and d₃₃ = −22.0 pC/N.", "Elastic constants, with the atoms free and no field: C₁₁ = 43.8, C₁₂ = 27.2, C₁₃ = 26.3, C₃₃ = 30.9, C₄₄ = 8.1 and C₁₄ = −5.6 GPa.", "The longitudinal e is largest in size along (x, y, z) = (0.00, −0.97, 0.26), at +0.76 C/m². Of that, −0.21 comes from the electrons with the atoms held, and +0.97 from the atoms' shifts, to which the vibration at 15 cm⁻¹ (89% Ag, by kinetic energy) gives +0.95.", "The coupling k² of a plate's longitudinal thickness vibration is too unsure to count as a result, since a strain or a vibration is so soft that a small error in its stiffness would change it by more than a quarter. A shear thickness vibration's k² is too unsure to count as a result, since a small error in the forces would change it by more than a quarter.", "A clamped film's transverse coefficient e₃₁,f is too unsure to count as a result, since a small error in the forces would change it by more than a quarter.", "The strain coefficients d are too unsure to count one by one, since together they would change by more than a quarter with C₁₁, C₂₂, … C₆₆ each 1 GPa stiffer and the vibrations stiffer by their likely error. Most of that change comes from the vibrations, the lowest of which is at 15 cm⁻¹. So stiffened, the largest longitudinal d would be 19.8 pC/N, a plate's largest voltage coefficient g would be 203 mV m/N and the largest shear coefficient would be 36.2 pC/N. The hydrostatic coefficient, which is the polarisation that an equal pressure on all sides gives, is less sensitive, and is 8.2 pC/N in size. For a field along the polar axis, in whichever sense gives the larger result, the least of the three principal strain coefficients is −6.9 pC/N.", "Those oversensitive figures came out as follows: the longitudinal k² 7.8%, the shear k² 51.0%, e₃₁,f 1.68 C/m², e₃₁,f²/ε 12.3 GPa, the largest longitudinal d 146.4 pC/N, a plate's largest g 433.8 mV m/N and the largest shear coefficient 284.2 pC/N.", "The lowest vibration at Γ, at 15 cm⁻¹, is too near zero to tell whether the crystal would distort.", "The remaining notes are on the crystal's structure and ground state.", "Its cell's c ends 6% longer than in the measured structure from which it began, which is beyond the usual error.", "The crystal lies 9 meV per atom above another structure of this formula, a measured one (COD 9009268) in space group P2_1/c."]}, "run_times": {"this_property": ["r²SCAN DFPT Γ-point phonons, permittivity and Born charges with their ground state (14 atoms, 54 k-points, further k-points of its own for the field's response): 65 s on 16 vCPUs (AMD EPYC).", "r²SCAN DFPT Γ-point phonons with their ground state (14 atoms, 176 k-points): 2.5 min on 16 vCPUs (AMD EPYC).", "r²SCAN single point with Berry-phase polarisation, 5 runs (14 atoms, 5×5×5 k-mesh): 77 s to 2.3 min each on 4 vCPUs (AMD EPYC), summing to 10 min.", "Together these used 97 vCPU-minutes."]}}